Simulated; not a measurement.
{"formula": "Ca5GeBi2", "space_group": "Pnma", "property": "Bader charges", "method": {"name": "r²SCAN+rVV10, with Bader's analysis of the density", "program": "our DFT code", "known_error": "In our tests on over 100 crystals, our DFT code's and VASP's mean charges of an element differed by 0.01 e in the median, and by about 0.3 e at most, in perchlorates, where our DFT code's match a calculation with all the electrons."}, "notes": ["A Bader charge is not an oxidation state: in a salt it's usually smaller, and in an alloy it also counts how the atoms share the space.", "Our own script averages the atoms' charges, and gives any maximum of the density on a bond between two like atoms of a non-metal or metalloid to those atoms.", "The values leave out spin–orbit coupling.", "The remaining notes are on the crystal's structure and ground state.", "Without spin–orbit coupling, the gap in r²SCAN+rVV10 of a compound of Pb, Bi or Po can be far wider than the real one, as it is in PbTe and Bi₂Te₃.", "With spin–orbit coupling a gap in r²SCAN+rVV10 is usually too narrow, so it needn't be nearer the real one than the gap without."], "caution": "The crystal's structure or ground state is in some doubt; see the notes after the results.", "structure": {"cell": {"a": 12.943, "b": 9.47, "c": 8.077}, "sites": [["Ca", "4c", 0.0005, 0.25, 0.0554], ["Ca", "4c", 0.1925, 0.25, 0.6516], ["Ca", "4c", 0.2854, 0.25, 0.176], ["Ca", "8d", 0.0802, 0.526, 0.3321], ["Ge", "4c", 0.0061, 0.25, 0.4462], ["Bi", "8d", 0.1691, 0.0054, 0.9507]], "relaxed_in": "r²SCAN+rVV10", "starting_structure": "a guess, made by putting other elements into another crystal's structure, and relaxing or resizing it with learned potentials"}, "values": {"mean_charges_e": {"Ca": 1.35, "Ge": -2.55, "Bi": -2.1}, "mean_basin_volumes_Å3": {"Ca": 16.5, "Ge": 50.7, "Bi": 57.2}}, "ground_state": {"method": "r²SCAN+rVV10", "program": "our DFT code", "energy_above_hull_meV_per_atom": 0, "magnetic_order": "none"}, "notes_on_the_results": {"notes": ["The remaining notes are on the crystal's structure and ground state.", "The ground state's band edges weren't searched for again with spin–orbit coupling, so its gap with that may be too wide."]}, "run_times": {"this_property": ["Our DFT code, r²SCAN+rVV10 single point with Bader charges (32 atoms, 54 k-points): 39 s on 16 vCPUs (AMD EPYC)."]}}